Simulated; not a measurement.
{"title": "InCl(g) → InCl*, on H-covered InP(001)-2×2", "sort": "adsorption of a growth species", "process": "epitaxy on InP from the vapour, or its doping, pretreatment or contamination", "equation": "InCl(g) → InCl*", "surface": "H-covered InP(001)-2×2: rows of P dimers. One atom of each dimer bears H. In the equation, * marks a group on the surface.", "molecules": ["indium monochloride"], "series": [{"series": "adsorption of a growth species, as the reaction changes (crystal: InP; face: (001)-2×2; cover: H)", "what_changes": "the reaction", "here": "InCl(g) → InCl*"}, {"series": "adsorption of a growth species, as the crystal changes (reaction: InCl(g) → InCl*; face: (001)-2×2; cover: H)", "what_changes": "the crystal", "here": "InP"}], "method": {"slab": "The slab has 7 atomic layers, and was built at the bulk's r²SCAN+rVV10 lattice constants. Its lowest two layers are held, as is the underside's ending of H on three dangling bonds in four. The top's reconstruction and cover were chosen, and weren't tested against others. For this record DFT relaxed all but the 28 held atoms of the slab's 72 (In₂₄P₃₂H₁₆), in a periodic cell of 11.77 by 11.77 Å at 90° (1.39 nm²) that is 25 Å high. Any DFT that went into making the slab beforehand, as for its lattice constants, was done in our DFT code, another plane-wave PAW code.", "dft": "Plane-wave PAW DFT in VASP 6.6.1, with a cutoff of 500 eV, a 2×2 mesh of k-points shifted from Γ by 0.5 and 0.5 of a step, Gaussian smearing of 0.02 eV and a dipole correction. Each gas is one molecule in a box, at the same cutoff. The PAW datasets are VASP's Cl_h, H_GW, In_d and P_h, whose projectors are applied in real space on slabs. Structures were converged on r²SCAN+rVV10's own forces, to 0.03 eV/Å unless a doubt says otherwise, by our optimiser, in which a learned potential only chooses the next point. Each energy is then a single point from a fresh start, with its total moment held at a whole number. Where a closed shell on a slab had orbitals that polarise easily, or a narrow gap, a start with opposed moments was tried too, and a triplet if that won, if the gap was narrow or, in r²SCAN+rVV10, if one atom had filled and empty levels close together. A molecule with a small gap was tried at other total moments. Other methods began from r²SCAN+rVV10's moments, and on a slab kept an open shell's total. The lowest state is given, and that search can miss a lower one. The values in HSE06-D3(BJ), rev-vdW-DF2 and RPBE are such single points on r²SCAN+rVV10's structures, and not those methods' own minima or saddles. RPBE has no dispersion term, so can put a state that dispersion binds, as it does a large adsorbed molecule, far too high. Short launches in RPBE start each run, seed its spins, and print the charges of r²SCAN+rVV10's orbitals, which they then hold still. Their energies and forces, of which VASP can warn, aren't used.", "search": "Where a state's sites or forms were searched, that was done with the potential PET-MAD (PET-MAD-S 1.6, learned from r²SCAN without spin), with D3(BJ) added. DFT relaxed the lowest few, and its lowest is given, passing over any that were seen to have split or swapped atoms. A lower form may exist. Further starts, with the atom inside an opened dimer, were built by rule. The potential also began with the molecule inside the surface's bonds, and from the forms that like molecules took on like faces."}, "known_errors": ["This sort of step hasn't been checked against measurements. Where 17 of our saddles' energies from the gas were set against experiments, mostly for small molecules on silicon and metals, r²SCAN+rVV10 was off by 0.38 eV on average (70% of their mean size), and too low in 16. On the same structures the error was 0.30 eV (55%) in rev-vdW-DF2, 0.28 eV (51%) in RPBE. These checks, and any counts of repeated searches, are from calculations in our DFT code, another code. On our DFT code's structures for 81 cases, VASP's barriers and energies differed from that code's by a mean 0.016 eV in r²SCAN+rVV10 (1.4% of their mean size), by 0.009 eV or less in HSE06-D3(BJ) and RPBE (under 1%), and by 0.031 eV in rev-vdW-DF2 (3%). In the 38 quickest of 64 cases that were repeated whole, r²SCAN+rVV10's values differed by a median 0.013 eV (1%). But three of those searches ended with another path or site, and had values up to fourfold, or 1.5 eV, apart.", "In our DFT code, a finer k-mesh moved barriers and reaction energies by under 0.01 eV on average (under 1%), and by 0.17 eV at most.", "Energies are electronic ones, extrapolated to no smearing, with no zero-point, thermal or entropy terms and no spin–orbit coupling. They hold for this slab and coverage, and the slab's size wasn't varied for this case."], "doubts": ["Some of these results are doubtful; see the notes after them."], "values": [{"quantity": "adsorption energy", "definition": "The energy with the molecule in the lowest place that was found, less that of the surface and the molecule apart, so it's negative where it binds. No path from the gas was calculated. Forms in which its metal takes a lattice atom's site, or its ligand passes to the surface, can lie lower, and were passed over. Forms in which it takes a covering atom from the surface, which can lie lower, were passed over.", "eV": {"r²SCAN+rVV10": -1.29, "HSE06-D3(BJ)": -1.39, "rev-vdW-DF2": -0.9, "RPBE": -0.47}, "agreement": "The slab's 3 methods with dispersion agree on the sign, and span 0.49 eV, or 38% of r²SCAN+rVV10's value. RPBE, without dispersion, has the same sign as r²SCAN+rVV10."}], "notes": ["HSE06-D3(BJ)'s exact exchange is on VASP's coarser grid (PRECFOCK = Fast). "], "states": {"about": "All of these are r²SCAN+rVV10's, unless a key names another method. An atom's number is its place in the cell, and a bonded neighbour is any atom within about 1.3 times the sum of the covalent radii, which at a saddle can be a mere contact. A slab's gap and edges are those of the whole thin slab at its k-points, surface states and underside included, so they aren't the material's own. Those points omit Γ, so they can overstate even the slab's gap, and serve only to compare states. Where a molecule has no bound empty level, its LUMO is a state of its box. The dipole is the whole cell's, and is positive where its positive end is on top. Bader's charges are left out where their basins were doubtful, and on a slab with covalent bonds between like atoms, where their signs can mislead. Hirshfeld's are on another scale, and are usually several times smaller. ", "each": [{"state": "the surface", "formula": "In₂₄P₃₂H₁₆", "forms_relaxed_by_dft": 1, "gap_eV": {"r²SCAN+rVV10": 1.46, "HSE06-D3(BJ)": 1.9}, "band_edges_from_the_vacuum_eV": {"r²SCAN+rVV10": {"highest_filled": -5.05, "lowest_empty": -3.59}, "HSE06-D3(BJ)": {"highest_filled": -5.3, "lowest_empty": -3.4}}, "dipole_e_Å": -0.2}, {"state": "InCl in the gas", "formula": "InCl", "bonded_neighbours_Å": {"In1": "Cl2 2.42", "Cl2": "In1 2.42"}, "hirshfeld_charges_e": {"In1": 0.35, "Cl2": -0.35}, "homo_lumo_gap_eV": {"r²SCAN+rVV10": 4.28, "HSE06-D3(BJ)": 4.71}}, {"state": "InCl on the surface", "formula": "In₂₅P₃₂H₁₆Cl", "forms_relaxed_by_dft": 12, "bonded_neighbours_Å": {"In73": "Cl74 2.34, P5 2.46, P4 2.51", "Cl74": "In73 2.34"}, "hirshfeld_charges_e": {"In73": 0.38, "Cl74": -0.26}, "gap_eV": {"r²SCAN+rVV10": 1.61, "HSE06-D3(BJ)": 2.07}, "band_edges_from_the_vacuum_eV": {"r²SCAN+rVV10": {"highest_filled": -5.64, "lowest_empty": -4.03}, "HSE06-D3(BJ)": {"highest_filled": -5.93, "lowest_empty": -3.85}}, "dipole_e_Å": -0.61, "positions_Å": "P4 7.31 4.56 15.60; P5 4.22 7.65 15.94; In73 5.80 6.06 16.93; Cl74 6.09 5.78 19.23"}]}, "notes_on_the_results": {"doubts": ["With the molecule on it, the slab's own P4–P5 parted, so the adsorption energy includes that opening."]}, "run_times": ["relaxations with the learned potential PET-MAD and D3(BJ), 2 runs (74 atoms): 56 to 177 s each on 8 vCPUs (Intel Xeon).", "r²SCAN+rVV10 relaxation in VASP, with the learned potential PET-MAD choosing the steps, 13 runs (72 to 74 atoms): 450 to 3,815 s each on 32 vCPUs (AMD EPYC, Intel Xeon).", "r²SCAN+rVV10 single point in VASP, after a rough start in RPBE, 13 runs (72 to 74 atoms): 362 to 812 s each on 32 vCPUs (AMD EPYC, Intel Xeon).", "rev-vdW-DF2 single point in VASP, after a rough start in RPBE, 2 runs (72 to 74 atoms): 314 to 593 s each on 32 vCPUs (AMD EPYC).", "RPBE single point in VASP, after a rough start in RPBE, 2 runs (72 to 74 atoms): 285 to 322 s each on 32 vCPUs (AMD EPYC, Intel Xeon).", "HSE06-D3(BJ) single point in VASP, after a rough start in RPBE, 2 runs (72 to 74 atoms): 3,185 to 3,371 s each on 32 vCPUs (AMD EPYC).", "r²SCAN+rVV10 relaxation of a molecule in VASP, with the learned potential PET-MAD choosing the steps (2 atoms): 108 s on 8 vCPUs (AMD EPYC).", "r²SCAN+rVV10 single point of a molecule in VASP, after a rough start in RPBE (2 atoms): 108 s on 8 vCPUs (Intel Xeon).", "rev-vdW-DF2 single point of a molecule in VASP, after a rough start in RPBE (2 atoms): 122 s on 8 vCPUs (AMD EPYC).", "RPBE single point of a molecule in VASP, after a rough start in RPBE (2 atoms): 47 s on 8 vCPUs (AMD EPYC).", "HSE06-D3(BJ) single point of a molecule in VASP, after a rough start in RPBE (2 atoms): 26 s on 8 vCPUs (AMD EPYC)."]}